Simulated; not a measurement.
{"formula": "TlCrMo2O8", "space_group": "Pnma", "property": "Bader charges", "method": {"name": "r²SCAN+U (U = 1 eV on Cr and 2.7 eV on Mo), with Bader's analysis of the density", "program": "our DFT code", "known_error": "In our tests on over 100 crystals, our DFT code's and VASP's mean charges of an element differed by 0.01 e in the median, and by about 0.3 e at most, in perchlorates, where our DFT code's match a calculation with all the electrons."}, "notes": ["Sites are numbered by element in the order of the structure's list, and are given only where an element's atoms differ by 0.05 e or more.", "A Bader charge is not an oxidation state: in a salt it's usually smaller, and in an alloy it also counts how the atoms share the space.", "Our own script averages the atoms' charges, and gives any maximum of the density on a bond between two like atoms of a non-metal or metalloid to those atoms.", "The values leave out spin–orbit coupling.", "The remaining notes are on the crystal's structure and ground state.", "In our tests on oxides, the gap in r²SCAN with a U missed measured ones by 0.5 eV on average, and was about as often too wide as too narrow.", "r²SCAN+U can choose the wrong magnetic order, or give one to a crystal that really has none."], "values": {"mean_charges_e": {"Tl": 0.85, "Cr": 2.0, "Mo": 2.77, "O": -1.05}, "charges_of_unlike_sites_e": {"O1": -0.96, "O2": -1.06, "O3": -0.99, "O4": -1.05, "O5": -1.08, "O6": -1.09}, "mean_basin_volumes_Å3": {"Tl": 29.7, "Cr": 7.6, "Mo": 10.8, "O": 15.6}}, "structure": {"cell": {"a": 14.824, "b": 5.65, "c": 8.895}, "sites": [["Tl", "4c", 0.1163, 0.25, 0.0686], ["Cr", "4c", 0.3757, 0.25, 0.1776], ["Mo", "4c", 0.2199, 0.25, 0.4909], ["Mo", "4c", 0.4738, 0.25, 0.7967], ["O", "4c", 0.1293, 0.25, 0.3702], ["O", "4c", 0.3184, 0.25, 0.3771], ["O", "4c", 0.3818, 0.25, 0.6763], ["O", "4c", 0.4378, 0.25, 0.9854], ["O", "8d", 0.0407, 0.5032, 0.7483], ["O", "8d", 0.2115, 0.5123, 0.6034]], "relaxed_in": "r²SCAN+U (U = 1 eV on Cr and 2.7 eV on Mo)", "starting_structure": "a calculated one from the Materials Project"}, "ground_state": {"method": "r²SCAN+U", "program": "our DFT code", "energy_above_hull_meV_per_atom": 0, "magnetic_order": "antiferromagnetic"}, "run_times": {"this_property": ["Our DFT code, r²SCAN+U single point with Bader charges (96 atoms, 32 k-points, spin-polarised): 3.3 min on 32 vCPUs (AMD EPYC)."]}}